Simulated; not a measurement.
{"formula": "Mg2ZnO3", "space_group": "P-3m1", "property": "self-trapping of a carrier as a small polaron", "of": {"carrier": "electron"}, "method": {"name": "r²SCAN supercell at one k-point, searched from several distortions in PBEsol, with the carrier's self-interaction avoided by taking its energy from an orbital of the distorted, neutral cell and its forces from a run with a twentieth of it, and corrected for the cell's size", "program": "VASP 6.6.1, with our DFT code for the permittivities, and pydefect 0.10.1 for the correction", "known_error": "In 34 cases in oxides and halides, of which only three were free holes, it agreed with measurement on whether a carrier traps itself."}, "notes": ["A starting distortion around a single atom was calculated for Zn, and for no other element.", "The remaining notes are on the crystal's structure and ground state.", "The gap in r²SCAN is typically 20 to 30% too narrow, by our tests."], "caution": "The crystal's structure or ground state is in some doubt; see the notes after the results.", "values": {"trapping_energy_eV": 0.0}, "structure": {"cell": {"a": 2.991, "c": 7.307}, "sites": [["Mg", "2d", "1/3", "2/3", 0.3341], ["Zn", "1a", 0, 0, 0], ["O", "1b", 0, 0, 0.5], ["O", "2d", "1/3", "2/3", 0.8283]], "relaxed_in": "r²SCAN", "starting_structure": "a calculated one from the Materials Project"}, "ground_state": {"method": "r²SCAN", "program": "our DFT code", "energy_above_hull_meV_per_atom": 34, "magnetic_order": "none"}, "notes_on_the_results": {"notes": ["The supercell has 96 atoms, and its images lie 10.4 Å apart. In that cell, at one mean-value k-point, away from Γ, VASP relaxed two starting distortions with PBEsol, in which none bound the electron, and then the likeliest of them with r²SCAN. In r²SCAN, at that k-point, the undistorted cell's lowest empty orbital is 52% on O, 32% on Zn and 16% on Mg, counting only what lies within spheres about the atoms, which would miss much of it if it is s-like.", "No self-trapped electron was found. Held on a single Zn (one with 6 O neighbours), it costs 0.68 eV more than a free electron at the conduction-band bottom, and is on the verge of spreading out. So the trapping energy is given as 0. A large polaron, wider than the cell, isn't ruled out.", "The remaining notes are on the crystal's structure and ground state.", "Learned potentials relaxed some other structures of this formula and put them higher, and DFT didn't calculate them, so one may still be lower."]}, "run_times": {"this_property": ["Our DFT code, r²SCAN single point (6 atoms, 243 k-points): 3 s on 4 vCPUs (AMD EPYC 9R45).", "Our DFT code, r²SCAN DFPT Γ-point phonons, permittivity and Born charges with their ground state (6 atoms, 243 k-points, further k-points of its own for the field's response): 12 s on 4 vCPUs (AMD EPYC 9R45).", "pydefect, finite-size charge corrections, 2 runs: 2 to 3 s each on 4 vCPUs (AMD EPYC)."]}}